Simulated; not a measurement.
{"formula": "Sc2ZrAgO", "space_group": "P4/mmm", "property": "plasma frequency and Fermi velocity", "method": {"name": "r²SCAN", "program": "The DFT code and BoltzTraP2 26.3.1", "known_error": "In our tests on 28 metals, its plasma frequencies missed the measured ones by 13% in the median and were mostly too high, most of all in the magnets Fe and FeSn, at 1.7 and 2.6 times the measured."}, "notes": ["BoltzTraP2 interpolated the bands from 231 irreducible k-points. The sums over the Fermi surface are at 300 K, without spin–orbit coupling. The plasma frequency is Drude's, unscreened. All electrons are taken to have one mean free path λ, which isn't calculated. Correlations that make electrons heavier are left out."], "values": {"plasma_frequency_eV": 3.17, "rms_fermi_velocity_1e5_m_per_s": 4.01, "resistivity_times_mean_free_path_1e-16_ohm_m2": 20.2, "lowest_plasma_frequency_eV": 2.55, "highest_plasma_frequency_eV": 4.15, "resistivity_times_mean_free_path_along_best_axis_1e-16_ohm_m2": 12.5, "resistivity_times_mean_free_path_along_worst_axis_1e-16_ohm_m2": 29.2}, "structure": {"cell": {"a": 4.381, "c": 4.445}, "sites": [["Sc", "2e", 0, 0.5, 0.5], ["Zr", "1a", 0, 0, 0], ["Ag", "1c", 0.5, 0.5, 0], ["O", "1b", 0, 0, 0.5]], "relaxed_in": "r²SCAN", "starting_structure": "a calculated one from the Alexandria database"}, "ground_state": {"method": "r²SCAN", "program": "dft", "energy_above_hull_meV_per_atom": 79, "magnetic_order": "none"}, "notes_on_the_results": {"notes": ["The plasma frequency is 2.55 eV in the ab plane and 4.15 along c, with a root mean square of 3.17. On their own k-mesh, these sums have 0.41 states per eV and atom at the Fermi level.", "The resistivity times λ is 29.2 × 10⁻¹⁶ Ω m² in the ab plane and 12.5 along c, with a harmonic mean of 20.2."]}, "run_times": {"this_property": ["r²SCAN single point with band energies, 3 runs (5 atoms, 500 k-points): from 7 s (bands at 100 k-points) to 12 s (bands at 320 k-points) on 4 vCPUs, summing to 31 s.", "BoltzTraP2, band interpolation and Boltzmann transport, 2 runs (5 atoms, 5 bands): 5 s (100 irreducible k-points) and 5 s (231 irreducible k-points) on 4 vCPUs (AMD EPYC).", "Together these used 2.7 vCPU-minutes."]}}